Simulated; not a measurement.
{"formula": "AgIn2", "space_group": "Fm-3m", "property": "plasma frequency and Fermi velocity", "method": {"name": "r²SCAN", "program": "The DFT code and BoltzTraP2 26.3.1", "known_error": "In our tests on 28 metals, its plasma frequencies missed the measured ones by 13% in the median and were mostly too high, most of all in the magnets Fe and FeSn, at 1.7 and 2.6 times the measured."}, "notes": ["BoltzTraP2 interpolated the bands from 256 irreducible k-points. The sums over the Fermi surface are at 300 K, without spin–orbit coupling. The plasma frequency is Drude's, unscreened. All electrons are taken to have one mean free path λ, which isn't calculated. Correlations that make electrons heavier are left out."], "structure": {"cell": {"a": 6.616}, "sites": [["Ag", "4a", 0, 0, 0], ["In", "8c", 0.25, 0.25, 0.25]], "relaxed_in": "r²SCAN", "starting_structure": "a calculated one from the Alexandria database"}, "values": {"plasma_frequency_eV": 8.2, "rms_fermi_velocity_1e5_m_per_s": 13.4, "resistivity_times_mean_free_path_1e-16_ohm_m2": 9.98}, "ground_state": {"method": "r²SCAN", "program": "dft", "energy_above_hull_meV_per_atom": 0, "magnetic_order": "none"}, "notes_on_the_results": {"notes": ["On their own k-mesh, these sums have 0.35 states per eV and atom at the Fermi level."]}, "run_times": {"this_property": ["r²SCAN single point with band energies, 5 runs (3 atoms, 9×9×9 k-mesh): from 7 s (bands at 45 k-points) to 12 s (bands at 320 k-points) on 4 vCPUs (Intel Xeon), summing to 45 s.", "BoltzTraP2, band interpolation and Boltzmann transport, 3 runs (3 atoms, 4 bands): from 8 s (45 irreducible k-points) to 9 s (256 irreducible k-points) on 4 vCPUs (Intel Xeon), summing to 25 s.", "Together these used 4.7 vCPU-minutes."]}}